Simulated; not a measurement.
{"material": "Pm-3m NiAl(111) on I4/mmm Mn₂Au(110)", "family": "joints between two conductors", "design": {"substrate": "Mn2Au", "film": "NiAl", "fit": 1}, "method": "One abrupt interface between two stoichiometric slabs in vacuum, at 0 K, with the film strained to the substrate. Indices are on the axes of each space group's standard setting. Each crystal was relaxed beforehand in r²SCAN+rVV10 in VASP. The learned potential PET-MAD ranked its faces and endings, and with D3 chose the arrangement, and but for magnetic metals and some other magnets set the film's thinning and inner displacements and each slab's far face, which DFT holds as they are. r²SCAN+rVV10 in our DFT code (PAW, 480 eV, dipole correction) relaxed up to 6 Å on each side of the interface, and the same atoms of each slab alone, for up to three pairs of endings. The values are those of the pair with the highest work of separation less the cost of its two cuts, which is the potential's less what the bare slabs gain in DFT.", "check_against_measurements": {"summary": "The works were compared with published values for 30 pairs. The 6 pairs of solid elements, whose values rest on estimated surface energies, were 0.27 J/m² off (root mean square), but the 24 of a metal on a carbide, nitride or boride, mostly measured as liquid drops and then raised by 28% (the median by which the solid metals' calculated surface energies exceed their liquids' measured surface tensions), were 1.3 J/m² too high on average, and their differences hardly beat predicting none (1.15 against 1.26 J/m²). The work functions of 41 faces, nearly all of elements, were 0.31 eV off, and 0.11 eV too low on average. Works between other compounds, and the distance, are unchecked. About a fifth of the library was added after this comparison: most of its magnets, ordered alloys and semimetals, every crystal of over 24 atoms, and those with Pr, Nd or a noble gas.", "properties": {"work of separation": {"bar": "missed, with an error in a change of 1.18 J/m², against a bar of 0.45 and 1.44 for predicting no change", "least_change_taken_as_resolved": "1.45 J/m²"}, "contact potential": {"bar": "missed, with an error in a change of 0.41 eV, against a bar of 0.30 and 0.82 for predicting no change", "least_change_taken_as_resolved": "0.45 eV"}}}, "warnings": ["r²SCAN often makes a magnetic metal's moments too large, as it may Mn₂Au's.", "Nothing tests how far the two crystals would react in time, or whether this interface could be grown. Other faces, endings or oxygen contents can give very different values."], "substrate": {"formula": "Mn2Au", "space_group": "I4/mmm", "lattice_lengths_A": [3.306, 3.306, 8.453], "face": "(110)", "cells_in_the_ending": 1, "outer_planes_before_relaxing": "Mn₂Au, Mn₂Au at 2.3 Å", "on_the_relaxed_bare_face": "each element's outermost atom lies at a depth of 0.0 Å for Mn and 0.0 Å for Au", "space_group_note": "The group is that without the spins. The cell was relaxed in a magnetic order of lower symmetry.", "bare_work_function_eV": 4.7}, "film": {"formula": "NiAl", "space_group": "Pm-3m", "lattice_lengths_A": [2.857, 2.857, 2.857], "face": "(111)", "cells_in_the_ending": 1, "outer_planes_before_relaxing": "Ni, Al at 0.8 Å, Ni at 1.6 Å, Al at 2.5 Å", "on_the_relaxed_bare_face": "each element's outermost atom lies at a depth of 0.0 Å for Ni and 0.5 Å for Al", "note": "The lattice lengths are the unstrained crystal's, and the bare levels the strained film's.", "bare_work_function_eV": 4.46}, "fit": "4 cells of NiAl(111) on 3 of Mn₂Au(110), with [1-10] along [3-3-1], in 59.3 Å² and 101 atoms; the film is strained by +4.6% and +0.2% in the plane and −0.6% along its normal", "values": {"work_of_separation_J_per_m2": 2.93, "shortest_distance_across_A": 2.28, "contact_potential_eV": -0.24}, "standard_errors": {}, "definitions": {"work_of_separation_J_per_m2": "The energy to part the interface into two relaxed slabs, with the film still strained.", "shortest_distance_across_A": "The shortest distance between an atom of the substrate and one of the film.", "contact_potential_eV": "The film's work function less the substrate's, on the bare faces that join."}, "search": ["the learned potential PET-MAD, with D3's dispersion, relaxed 32 placings of 2 pairs of endings, and has a work of separation of 3.88 J/m² for this one", "Mn₂Au ends, before relaxing and in one cell of its face, in Mn₂Au, Mn₂Au at 2.3 Å", "NiAl ends, before relaxing and in one cell of its face, in Ni, Al at 0.8 Å, Ni at 1.6 Å, Al at 2.5 Å", "the potential has no spin, and was given V in place of Mn", "in the search, magnetic Mn₂Au kept its bulk's structure throughout"], "other_endings": ["in the same DFT with NiAl ending in Al, Ni at 0.8 Å, Al at 1.6 Å, Ni at 2.5 Å, which ranks 0.31 J/m² behind: contact potential −0.38 eV and work of separation 2.63 J/m², with a bare work function of 4.32 eV for NiAl and Al–Au nearest across (its joined cell's furthest atom, of Ni, moved 0.31 Å)"], "bonding": "shortest distance across 2.28 Å (Ni–Mn, the film's atom first); contacts within 1.17 times their covalent radii and 0.7 Å of both atoms' shortest: Ni–Mn 16.9 per nm² at 2.28–2.96 Å, Ni–Au 6.7 per nm² at 2.48–2.92 Å, Al–Mn 10.1 per nm² at 2.63–2.95 Å, Al–Au 5.1 per nm² at 2.73–2.99 Å", "magnetism": ["bulk Mn₂Au is antiferromagnetic, with 4.0 µB on Mn, which came lowest from 8 collinear starts in VASP's r²SCAN before it was relaxed, by 216 meV for each magnetic atom; longer and non-collinear orders weren't tried, and the real crystal's may differ", "in our DFT code's spheres, which differ from VASP's, its magnetic atoms nearest the interface have 3.6 to 4.1 µB on Mn, against 4.1 µB on Mn at the bare face; inside the slab they have 3.9 to 4.0 µB on Mn", "Mn₂Au's cells are counted as magnetic ones, and its slab's moments needn't cancel", "with spins started as in the bulk, the joined cell has −0.2 µB, and its parts 0.0"], "moments_of_the_structures_atoms_bohr_magnetons": [4.13, -4.13, -0.0, 3.96, -3.96, 0.0, 3.93, -3.94, -0.0, 3.93, -3.85, 0.0, 3.57, -3.84, -0.02, 4.13, -4.14, -0.0, 3.96, -3.96, -0.0, 3.97, -3.92, 0.0, 3.91, -4.01, 0.0, 4.08, -3.73, -0.01, 4.13, -4.13, 0.0, 3.96, -3.96, 0.0, 3.97, -3.96, 0.0, 3.94, -3.95, -0.02, 3.93, -3.91, -0.01, -0.0, -0.0, -0.0, 0.02, -0.0, -0.0, 0.0, 0.0, -0.0, -0.0, 0.0, 0.03, -0.01, -0.06, -0.0, -0.0, -0.0, -0.01, -0.0, -0.03, -0.0, -0.02, 0.0, -0.0, 0.01, -0.05, 0.0, 0.12, -0.0, -0.0, -0.0, -0.01, -0.0, 0.0, -0.0, -0.01, -0.0, 0.02, -0.01, 0.19, -0.0, -0.06, 0.0, -0.0, 0.0, -0.01, -0.0, 0.0, 0.0, -0.0, 0.0, -0.0, -0.0, -0.04, 0.01, -0.08], "structure": {"cell_A": [[-7.013, -4.227, 0.0], [7.013, -4.227, 0.0], [0.0, 0.0, 35.84]], "symbols": "Mn Mn Au Mn Mn Au Mn Mn Au Mn Mn Au Mn Mn Au Mn Mn Au Mn Mn Au Mn Mn Au Mn Mn Au Mn Mn Au Mn Mn Au Mn Mn Au Mn Mn Au Mn Mn Au Mn Mn Au Al Ni Al Ni Al Ni Al Ni Al Ni Al Ni Al Ni Al Ni Al Ni Al Ni Al Ni Al Ni Al Ni Al Ni Al Ni Al Ni Al Ni Al Ni Al Ni Al Ni Al Ni Al Ni Al Ni Al Ni Al Ni Al Ni Al Ni Al Ni", "substrate_atoms": 45, "positions_from_the_learned_potential_A": [[-2.34, -1.43, 7.12], [0.0, -2.8, 7.12], [-2.34, -4.23, 7.12], [-0.0, -1.43, 9.46], [-2.34, -2.8, 9.46], [0.0, -4.23, 9.46], [-2.34, -1.43, 11.79], [0.0, -2.8, 11.79], [-2.34, -4.23, 11.79], [-0.0, -1.43, 14.13], [-2.34, -2.8, 14.13], [0.0, -4.23, 14.13], [-2.34, -1.43, 16.47], [0.0, -2.8, 16.47], [-2.34, -4.23, 16.47], [2.34, -1.43, 7.12], [-2.34, -7.03, 7.12], [2.34, -4.23, 7.12], [-2.34, -5.65, 9.46], [2.34, -2.8, 9.46], [4.68, -4.23, 9.46], [2.34, -1.43, 11.79], [-2.34, -7.03, 11.79], [2.34, -4.23, 11.79], [-2.34, -5.65, 14.13], [2.34, -2.8, 14.13], [4.68, -4.23, 14.13], [2.34, -1.43, 16.47], [-2.34, -7.03, 16.47], [2.34, -4.23, 16.47], [-0.0, -5.65, 7.12], [2.34, -7.03, 7.12], [0.0, 0.0, 7.12], [2.34, -5.65, 9.46], [0.0, -7.03, 9.46], [-4.68, -4.23, 9.46], [-0.0, -5.65, 11.79], [2.34, -7.03, 11.79], [0.0, 0.0, 11.79], [2.34, -5.65, 14.13], [0.0, -7.03, 14.13], [-4.68, -4.23, 14.13], [-0.0, -5.65, 16.47], [2.34, -7.03, 16.47], [0.0, 0.0, 16.47], [0.29, -5.91, 28.72], [-5.55, -3.79, 27.95], [6.12, -3.79, 27.28], [0.27, -5.91, 26.32], [-5.61, -3.8, 25.55], [6.06, -3.8, 24.75], [0.19, -5.91, 23.9], [-5.68, -3.8, 23.11], [5.98, -3.79, 22.28], [0.11, -5.89, 21.52], [-5.75, -3.82, 20.72], [5.88, -3.76, 19.82], [0.04, -5.84, 19.1], [-5.81, -3.53, 18.44], [3.79, -3.79, 28.72], [-2.04, -1.68, 27.95], [2.62, -5.91, 27.28], [3.78, -3.8, 26.32], [-2.1, -1.68, 25.55], [2.55, -5.91, 24.75], [3.7, -3.8, 23.9], [-2.17, -1.67, 23.14], [2.48, -5.92, 22.28], [3.61, -3.81, 21.41], [-2.22, -1.63, 20.75], [2.46, -5.95, 19.82], [3.55, -3.91, 18.81], [-2.34, -2.08, 18.49], [-3.22, -3.79, 28.72], [-2.04, -5.91, 27.95], [2.62, -1.68, 27.28], [-3.24, -3.8, 26.32], [-2.1, -5.91, 25.55], [2.55, -1.68, 24.75], [-3.32, -3.8, 23.9], [-2.18, -5.9, 23.13], [2.47, -1.69, 22.26], [-3.37, -3.79, 21.42], [-2.26, -5.92, 20.74], [2.39, -1.79, 19.77], [-3.57, -4.02, 18.86], [-2.27, -5.98, 18.41], [0.29, -1.68, 28.72], [1.46, -3.79, 27.95], [-0.89, -3.79, 27.28], [0.27, -1.68, 26.32], [1.41, -3.8, 25.55], [-0.95, -3.8, 24.75], [0.19, -1.68, 23.9], [1.34, -3.8, 23.12], [-1.03, -3.79, 22.3], [0.12, -1.68, 21.42], [1.27, -3.82, 20.72], [-1.15, -3.81, 19.88], [0.06, -1.52, 18.84], [0.96, -3.72, 18.43]], "relaxed_positions_A": [[-2.34, -1.43, 7.12], [0.0, -2.8, 7.12], [-2.34, -4.23, 7.12], [0.0, -1.43, 9.46], [-2.34, -2.8, 9.46], [0.0, -4.23, 9.46], [-2.34, -1.43, 11.79], [0.0, -2.8, 11.79], [-2.34, -4.23, 11.79], [-0.02, -1.44, 14.09], [-2.35, -2.82, 14.11], [0.01, -4.23, 14.14], [-2.34, -1.35, 16.23], [-0.1, -2.8, 16.47], [-2.38, -4.2, 16.51], [2.34, -1.43, 7.12], [-2.34, -7.03, 7.12], [2.34, -4.23, 7.12], [-2.34, -5.65, 9.46], [2.34, -2.8, 9.46], [4.68, -4.23, 9.46], [2.34, -1.43, 11.79], [-2.34, -7.03, 11.79], [2.34, -4.23, 11.79], [-2.33, -5.62, 14.14], [2.32, -2.76, 14.13], [4.65, -4.19, 14.03], [2.34, -1.51, 17.08], [-2.28, -7.07, 16.35], [2.39, -4.21, 16.37], [0.0, -5.65, 7.12], [2.34, -7.03, 7.12], [0.0, 0.0, 7.12], [2.34, -5.65, 9.46], [0.0, -7.03, 9.46], [-4.68, -4.23, 9.46], [0.0, -5.65, 11.79], [2.34, -7.03, 11.79], [0.0, 0.0, 11.79], [2.34, -5.68, 14.11], [0.0, -7.02, 14.13], [-4.68, -4.25, 14.22], [-0.01, -5.61, 16.53], [2.4, -6.94, 16.59], [-0.0, -0.05, 16.38], [0.26, -5.91, 28.76], [-5.58, -3.79, 27.98], [6.09, -3.79, 27.32], [0.24, -5.91, 26.36], [-5.64, -3.8, 25.58], [6.03, -3.8, 24.78], [0.16, -5.91, 23.94], [-5.7, -3.78, 23.13], [5.96, -3.8, 22.3], [0.12, -5.9, 21.55], [-5.75, -3.82, 20.75], [5.88, -3.8, 19.82], [0.06, -5.91, 19.14], [-5.83, -3.7, 18.48], [3.76, -3.79, 28.76], [-2.08, -1.68, 27.98], [2.58, -5.91, 27.32], [3.75, -3.8, 26.36], [-2.13, -1.68, 25.58], [2.52, -5.91, 24.78], [3.66, -3.8, 23.94], [-2.19, -1.68, 23.13], [2.48, -5.91, 22.3], [3.62, -3.81, 21.43], [-2.24, -1.66, 20.71], [2.44, -5.95, 19.82], [3.57, -3.89, 18.82], [-2.3, -1.99, 18.42], [-3.25, -3.79, 28.76], [-2.08, -5.91, 27.98], [2.58, -1.68, 27.32], [-3.27, -3.8, 26.36], [-2.13, -5.91, 25.58], [2.52, -1.68, 24.78], [-3.35, -3.8, 23.94], [-2.2, -5.91, 23.14], [2.46, -1.69, 22.29], [-3.37, -3.78, 21.49], [-2.26, -5.93, 20.75], [2.39, -1.77, 19.78], [-3.5, -3.93, 18.99], [-2.25, -5.96, 18.44], [0.26, -1.68, 28.76], [1.43, -3.79, 27.98], [-0.92, -3.79, 27.32], [0.24, -1.68, 26.36], [1.37, -3.8, 25.58], [-0.99, -3.8, 24.78], [0.16, -1.68, 23.94], [1.32, -3.8, 23.13], [-1.04, -3.79, 22.31], [0.11, -1.69, 21.45], [1.27, -3.82, 20.73], [-1.11, -3.8, 19.87], [0.05, -1.62, 18.93], [1.06, -3.79, 18.43]], "largest_force_eV_per_A": 0.066}, "run_times": ["structure search with the learned potential PET-MAD and D3 (101 atoms): 92 s on 16 vCPUs (Intel Xeon).", "r²SCAN+rVV10 relaxation of a slab in our DFT code, 5 runs (45 to 101 atoms): 29 to 575 s each on 16 vCPUs (AMD EPYC, Intel Xeon).", "r²SCAN+rVV10 single point of a slab in our DFT code, 2 runs (101 atoms): 531 to 538 s each on 60 vCPUs (Intel Xeon).", "r²SCAN+rVV10 single point of a slab in our DFT code, 3 runs (45 to 56 atoms): 50 to 87 s each on 16 vCPUs (AMD EPYC)."]}